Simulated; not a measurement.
{"formula": "Sb4O6I", "space_group": "C2/m", "property": "Bader charges", "method": {"name": "r²SCAN+rVV10, with Bader's analysis of the density", "program": "our DFT code", "known_error": "In our tests on over 100 crystals, our DFT code's and VASP's mean charges of an element differed by 0.01 e in the median, and by about 0.3 e at most, in perchlorates, where our DFT code's match a calculation with all the electrons."}, "notes": ["Sites are numbered by element in the order of the structure's list, and are given only where an element's atoms differ by 0.05 e or more.", "A Bader charge is not an oxidation state: in a salt it's usually smaller, and in an alloy it also counts how the atoms share the space.", "Our own script averages the atoms' charges, and gives any maximum of the density on a bond between two like atoms of a non-metal or metalloid to those atoms.", "Electrons between the atoms, as in an electride, count as an atom's unless the density has a maximum there.", "The values leave out spin–orbit coupling."], "caution": "The crystal's structure or ground state is in some doubt; see the notes after the results.", "values": {"mean_charges_e": {"Sb": 2.0, "O": -1.27, "I": -0.38}, "charges_of_unlike_sites_e": {"Sb1": 1.95, "Sb2": 2.11, "Sb3": 1.98, "Sb4": 1.98}, "mean_basin_volumes_Å3": {"Sb": 19.1, "O": 13.7, "I": 43.1}}, "structure": {"cell": {"a": 18.784, "b": 4.077, "c": 11.167, "beta": 109.09}, "sites": [["Sb", "4i", 0.0105, 0, 0.2333], ["Sb", "4i", 0.1892, 0, 0.8225], ["Sb", "4i", 0.2321, 0, 0.3409], ["Sb", "4i", 0.418, 0, 0.5164], ["O", "4i", 0.0737, 0, 0.4185], ["O", "4i", 0.083, 0, 0.7208], ["O", "4i", 0.2289, 0, 0.6773], ["O", "4i", 0.2974, 0, 0.2215], ["O", "4i", 0.3109, 0, 0.5091], ["O", "4i", 0.4681, 0, 0.7067], ["I", "4i", 0.3669, 0, 0.977]], "relaxed_in": "r²SCAN+rVV10", "starting_structure": "a calculated one from the Materials Project"}, "ground_state": {"method": "r²SCAN+rVV10", "program": "our DFT code", "energy_above_hull_meV_per_atom": 97, "magnetic_order": "none"}, "notes_on_the_results": {"notes": ["The remaining notes are on the crystal's structure and ground state.", "The crystal's relaxation moved far from the starting structure.", "The ground state's Fermi level lies about 0.3 eV below a gap of about 2.9 eV, with 2 holes between them for every 22 atoms."]}, "run_times": {"this_property": ["Our DFT code, r²SCAN+rVV10 single point with Bader charges (22 atoms, 240 k-points): 38 s on 16 vCPUs (AMD EPYC)."]}}